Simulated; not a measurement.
{"formula": "Sr3Ga3SbSi2O14", "space_group": "P321", "property": "vacancy", "of": {"defect": "Si vacancy", "charge": 0}, "method": {"name": "r²SCAN supercell, relaxed in a fixed cell", "program": "dft", "known_error": "In 25 pure metals the vacancy's energy was 0.3 eV from the measured one on average and up to 1.1 eV off, and five vacancies other than O's in compounds with a gap were 0.2 to 1.1 eV too low; no alloy or metallic compound was checked, and of magnetic compounds only two oxides, whose O vacancies were 0.3 and 0.9 eV too high."}, "notes": ["It is in a supercell of 138 atoms that repeats every 10.2 Å.", "In the compound the chemical potential of Si is at most its element's, and wherever it is lower, the vacancy costs less by as much.", "Only the neutral defect was calculated, though in a crystal with a gap a charged one may cost less.", "The values leave out spin–orbit coupling.", "The remaining notes are on the crystal's structure and ground state.", "The gap in r²SCAN is typically 20 to 30% too narrow, by our tests."], "caution": "Some of these results are doubtful; see the notes after them.", "values": {"formation_energy_with_its_atom_put_in_its_element_eV": 12.89, "element_as": "Si (space group Fd-3m)", "change_of_net_moment_muB": 0.0}, "structure": {"cell": {"a": 8.286, "c": 5.091}, "sites": [["Sr", "3e", 0.4324, 0, 0], ["Ga", "3f", 0.7493, 0, 0.5], ["Sb", "1a", 0, 0, 0], ["Si", "2d", "1/3", "2/3", 0.4674], ["O", "2d", "1/3", "2/3", 0.7812], ["O", "6g", 0.094, 0.2223, 0.7711], ["O", "6g", 0.1681, 0.6952, 0.3348]], "relaxed_in": "r²SCAN", "starting_structure": "a calculated one from the Materials Cloud three-dimensional crystals database, as copied in the data set Massive Atomic Diversity"}, "ground_state": {"method": "r²SCAN", "program": "dft", "energy_above_hull_meV_per_atom": 0, "magnetic_order": "none"}, "notes_on_the_results": {"notes": ["With no atom moved, it would take 18.24 eV in a run without spin, and perhaps far less with spin.", "Relaxing moves the nearest atoms: 4 O by between 0.68 Å inwards and 0.30 Å outwards. That counts only the distance from the site, and the whole move is up to 1.61 Å. The distances that shorten by 0.4 Å or more, to under 3.6 Å, are 1 O–Sr from 2.92 to 2.43 Å, 2 O–O from 2.72 to 1.45 Å, 1 O–Sr from 4.67 to 3.13 Å, 1 Ga–O from 2.86 to 2.41 Å, 2 Ga–O from 3.47 to 2.83 Å and 1 O–O from 3.76 to 3.18 Å.", "The crystal's gap in r²SCAN is 4.38 eV, and the vacancy leaves 6.0 electrons in it, about 1.2 eV above the valence band. Further filled levels lie up to about 0.3 eV above the valence band.", "A learned potential (PET-OMat) gave DFT its first guess. It also pushed the atoms around this vacancy to look for other minima, and the lowest that it reached in that way led DFT to the form that counts. Such a search can miss a still lower one. Five further starting structures for DFT had a new bond or two between the vacancy's anions, or one anion moved into the empty site. Those gave no clearly lower form. Also relaxed: the same site from a starting structure with bonded anions, 0.35 eV higher (its largest move is O's 1.63 Å, its shortest new contact is O–O at 1.41 Å and its highest filled level lies about 1.7 eV above the valence band); the same site from a starting structure with an anion in the empty site, 0.39 eV higher (its largest move is O's 1.79 Å, its shortest new contact is O–O at 1.41 Å and its highest filled level lies about 1.8 eV above the valence band); the same site from the undistorted crystal, 1.48 eV higher (its largest move is O's 2.21 Å, its shortest new contact is O–O at 1.74 Å and its highest filled level lies about 1.1 eV above the valence band); the same site from a starting structure with bonded anions, 1.62 eV higher."]}, "run_times": {"this_property": ["The learned potential PET-OMat, relaxations of a supercell with a vacancy (137 atoms, 1 defect position): 2.7 min on 16 vCPUs (AMD EPYC).", "r²SCAN relaxation in a fixed cell, 8 runs (2×2×2 k-mesh): from 76 s (138 atoms, 5 steps) to 4.8 min (137 atoms, 13 steps) on 16 vCPUs (AMD EPYC), summing to 24 min.", "r²SCAN single point, 16 runs (137 atoms): from 42 s (2×2×2 k-mesh) to 2.7 min (2×2×2 k-mesh, spin-polarised) on 16 vCPUs (AMD EPYC), summing to 27 min.", "r²SCAN single point, 2 runs (23 atoms): 20 s (48 k-points) and 25 s (72 k-points) on 4 vCPUs (AMD EPYC).", "Together these used 14 vCPU-hours.", "Its runs, timed or not, include those on the perfect crystal, but not any shared ones behind its element's energy."]}}